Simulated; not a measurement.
{"formula": "GaSbO3", "space_group": "R-3", "property": "Bader charges", "method": {"name": "r²SCAN+rVV10, with Bader's analysis of the density", "program": "our DFT code", "known_error": "In our tests on over 100 crystals, our DFT code's and VASP's mean charges of an element differed by 0.01 e in the median, and by about 0.3 e at most, in perchlorates, where our DFT code's match a calculation with all the electrons."}, "notes": ["A Bader charge is not an oxidation state: in a salt it's usually smaller, and in an alloy it also counts how the atoms share the space.", "Our own script averages the atoms' charges, and gives any maximum of the density on a bond between two like atoms of a non-metal or metalloid to those atoms.", "The values leave out spin–orbit coupling.", "The remaining notes are on the crystal's structure and ground state.", "The gap in r²SCAN+rVV10 is typically 20 to 30% too narrow, by our tests."], "values": {"mean_charges_e": {"Ga": 2.04, "Sb": 1.9, "O": -1.31}, "mean_basin_volumes_Å3": {"Ga": 6.7, "Sb": 24.3, "O": 13.8}}, "structure": {"cell": {"a": 5.007, "c": 20.246}, "sites": [["Ga", "6c", 0, 0, 0.1667], ["Sb", "6c", 0, 0, 0.3995], ["O", "18f", 0.0004, 0.3464, 0.5537]], "relaxed_in": "r²SCAN+rVV10", "starting_structure": "a calculated one from the Open Quantum Materials Database"}, "ground_state": {"method": "r²SCAN+rVV10", "program": "our DFT code", "energy_above_hull_meV_per_atom": 23, "magnetic_order": "none"}, "run_times": {"this_property": ["Our DFT code, r²SCAN+rVV10 single point with Bader charges (10 atoms, 320 k-points): 18 s on 4 vCPUs (AMD EPYC)."]}}